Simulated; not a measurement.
{"material": "Pnnm NiSb₂(010) on C2/m NbSb₂(001)", "family": "joints between two conductors", "design": {"substrate": "NbSb2", "film": "NiSb2", "fit": 1}, "method": "One abrupt interface between two stoichiometric slabs in vacuum, at 0 K, with the film strained to the substrate. Indices are on the axes of each space group's standard setting. Each crystal was relaxed beforehand in r²SCAN+rVV10 in VASP. The learned potential PET-MAD ranked its faces and endings, and with D3 chose the arrangement, and but for magnetic metals and some other magnets set the film's thinning and inner displacements and each slab's far face, which DFT holds as they are. r²SCAN+rVV10 in our DFT code (PAW, 480 eV, dipole correction) relaxed up to 6 Å on each side of the interface, and the same atoms of each slab alone, for up to three pairs of endings. The values are those of the pair with the highest work of separation less the cost of its two cuts, which is the potential's less what the bare slabs gain in DFT.", "check_against_measurements": {"summary": "The works were compared with published values for 30 pairs. The 6 pairs of solid elements, whose values rest on estimated surface energies, were 0.27 J/m² off (root mean square), but the 24 of a metal on a carbide, nitride or boride, mostly measured as liquid drops and then raised by 28% (the median by which the solid metals' calculated surface energies exceed their liquids' measured surface tensions), were 1.3 J/m² too high on average, and their differences hardly beat predicting none (1.15 against 1.26 J/m²). The work functions of 41 faces, nearly all of elements, were 0.31 eV off, and 0.11 eV too low on average. Works between other compounds, and the distance, are unchecked. About a fifth of the library was added after this comparison: most of its magnets, ordered alloys and semimetals, every crystal of over 24 atoms, and those with Pr, Nd or a noble gas.", "properties": {"work of separation": {"bar": "missed, with an error in a change of 1.18 J/m², against a bar of 0.45 and 1.44 for predicting no change", "least_change_taken_as_resolved": "1.45 J/m²"}, "contact potential": {"bar": "missed, with an error in a change of 0.41 eV, against a bar of 0.30 and 0.82 for predicting no change", "least_change_taken_as_resolved": "0.45 eV"}}}, "warnings": ["Nothing tests whether the two crystals would react, or whether this interface could be grown. Other faces, endings or oxygen contents can give very different values."], "caution": "Some of these results are doubtful; see the notes after them.", "substrate": {"formula": "NbSb2", "space_group": "C2/m", "lattice_lengths_A": [10.262, 3.658, 8.371], "face": "(001)", "cells_in_the_ending": 1, "outer_planes_before_relaxing": "Nb, Sb at 0.6 Å, Sb at 2.2 Å, Nb at 2.8 Å", "bare_work_function_eV": 3.73}, "film": {"formula": "NiSb2", "space_group": "Pnnm", "lattice_lengths_A": [5.172, 6.294, 3.848], "face": "(010)", "cells_in_the_ending": 1, "outer_planes_before_relaxing": "Sb, Ni at 0.9 Å, Sb at 1.8 Å", "note": "The lattice lengths are the unstrained crystal's, and the bare levels the strained film's.", "bare_work_function_eV": 4.94}, "fit": "4 cells of NiSb₂(010) on 4 of NbSb₂(001), with [001] along [010], in 75.1 Å² and 96 atoms; the film is strained by −0.8% and −4.9% in the plane and +2.2% along its normal", "values": {"work_of_separation_J_per_m2": 2.0, "shortest_distance_across_A": 2.68, "contact_potential_eV": 1.21}, "standard_errors": {}, "definitions": {"work_of_separation_J_per_m2": "The energy to part the interface into two relaxed slabs, with the film still strained.", "shortest_distance_across_A": "The shortest distance between an atom of the substrate and one of the film.", "contact_potential_eV": "The film's work function less the substrate's, on the bare faces that join."}, "search": ["the learned potential PET-MAD, with D3's dispersion, relaxed 48 placings of 3 pairs of endings, and has a work of separation of 2.21 J/m² for this one", "NbSb₂ ends, before relaxing and in one cell of its face, in Nb, Sb at 0.6 Å, Sb at 2.2 Å, Nb at 2.8 Å", "NiSb₂ ends, before relaxing and in one cell of its face, in Sb, Ni at 0.9 Å, Sb at 1.8 Å"], "other_endings": ["in the same DFT with NbSb₂ ending in Sb, Nb at 2.0 Å, Sb at 2.6 Å, which ranks 0.41 J/m² behind: contact potential +0.23 eV and work of separation 1.57 J/m² (its joined cell's furthest atom, of Sb, moved 0.68 Å; less sure, for a rearranged bare slab)", "in the same DFT with NbSb₂ ending in Sb, Sb at 0.5 Å, Nb at 2.5 Å, which ranks 1.43 J/m² behind: contact potential +0.25 eV and work of separation 0.61 J/m² (its joined cell's furthest atom, of Sb, moved 0.93 Å)"], "bonding": "shortest distance across 2.68 Å (Sb–Nb, the film's atom first); contacts within 1.17 times their covalent radii and 0.7 Å of both atoms' shortest: Sb–Nb 10.7 per nm² at 2.68–3.01 Å, Ni–Nb 5.3 per nm² at 3.18 Å", "structure": {"cell_A": [[-7.316, 0.0, 0.0], [0.0, -10.262, 0.0], [0.0, 0.0, 40.32]], "symbols": "Sb Sb Nb Sb Sb Nb Sb Sb Nb Sb Sb Nb Sb Sb Nb Sb Sb Nb Sb Sb Nb Sb Sb Nb Sb Sb Nb Sb Sb Nb Sb Sb Nb Sb Sb Nb Sb Sb Nb Sb Sb Nb Sb Sb Nb Sb Sb Nb Sb Ni Sb Sb Ni Sb Sb Ni Sb Sb Ni Sb Sb Ni Sb Sb Ni Sb Sb Ni Sb Sb Ni Sb Sb Ni Sb Sb Ni Sb Sb Ni Sb Sb Ni Sb Sb Ni Sb Sb Ni Sb Sb Ni Sb Sb Ni Sb", "substrate_atoms": 48, "positions_from_the_learned_potential_A": [[-3.66, -4.56, 7.03], [-1.83, -2.39, 7.75], [-3.66, -3.4, 9.72], [-3.66, -0.48, 10.28], [-1.83, -2.75, 11.91], [-3.66, -4.96, 12.49], [-3.66, -0.72, 14.47], [-3.66, -3.48, 14.98], [-1.85, -4.38, 16.97], [-1.75, -1.48, 17.51], [-3.71, -3.71, 19.23], [-3.48, -0.79, 19.62], [-1.83, -9.69, 7.03], [-0.0, -7.52, 7.75], [-1.83, -8.53, 9.72], [-1.83, -5.61, 10.28], [-7.32, -7.89, 11.91], [-1.83, -10.09, 12.49], [-1.83, -5.85, 14.47], [-1.83, -8.61, 14.98], [-7.3, -9.51, 16.97], [-0.09, -6.62, 17.51], [-1.78, -8.84, 19.23], [-2.01, -5.92, 19.62], [-0.0, -4.56, 7.03], [-5.49, -2.39, 7.75], [-7.32, -3.4, 9.72], [-7.32, -0.48, 10.28], [-5.49, -2.75, 11.91], [-7.32, -4.96, 12.49], [-7.32, -0.72, 14.47], [-7.32, -3.48, 14.98], [-5.51, -4.38, 16.97], [-5.4, -1.49, 17.51], [-0.05, -3.71, 19.23], [-7.14, -0.79, 19.62], [-5.49, -9.69, 7.03], [-3.66, -7.52, 7.75], [-5.49, -8.53, 9.72], [-5.49, -5.61, 10.28], [-3.66, -7.89, 11.91], [-5.49, -10.09, 12.49], [-5.49, -5.85, 14.47], [-5.49, -8.61, 14.98], [-3.64, -9.51, 16.97], [-3.74, -6.62, 17.51], [-5.44, -8.84, 19.23], [-5.67, -5.92, 19.62], [-2.76, -3.85, 33.29], [-4.59, -2.62, 32.07], [-2.76, -1.0, 31.51], [-4.59, -3.73, 29.92], [-2.76, -0.07, 29.03], [-4.59, -1.54, 28.11], [-2.75, -4.1, 26.75], [-4.59, -2.64, 25.82], [-2.79, -1.15, 24.94], [-4.35, -3.66, 23.45], [-3.08, -0.07, 22.72], [-5.03, -1.46, 21.71], [-2.76, -8.98, 33.29], [-4.59, -7.75, 32.07], [-2.76, -6.13, 31.51], [-4.59, -8.86, 29.92], [-2.76, -5.2, 29.03], [-4.59, -6.67, 28.11], [-2.76, -9.24, 26.75], [-4.58, -7.77, 25.82], [-2.72, -6.28, 24.94], [-4.82, -8.79, 23.45], [-2.43, -5.2, 22.72], [-4.13, -6.6, 21.71], [-6.42, -3.85, 33.29], [-0.93, -2.62, 32.07], [-6.41, -1.0, 31.51], [-0.93, -3.73, 29.92], [-6.42, -0.07, 29.03], [-0.93, -1.54, 28.11], [-6.41, -4.11, 26.75], [-0.93, -2.64, 25.82], [-6.44, -1.15, 24.93], [-0.69, -3.66, 23.45], [-6.74, -0.07, 22.72], [-1.37, -1.46, 21.71], [-6.42, -8.98, 33.29], [-0.93, -7.75, 32.07], [-6.41, -6.13, 31.51], [-0.93, -8.86, 29.92], [-6.42, -5.2, 29.03], [-0.93, -6.67, 28.11], [-6.42, -9.24, 26.75], [-0.92, -7.77, 25.82], [-6.38, -6.28, 24.94], [-1.16, -8.8, 23.45], [-6.08, -5.2, 22.72], [-0.47, -6.59, 21.71]], "relaxed_positions_A": [[-3.66, -4.56, 7.03], [-1.83, -2.39, 7.75], [-3.66, -3.4, 9.72], [-3.66, -0.48, 10.28], [-1.83, -2.75, 11.91], [-3.66, -4.96, 12.49], [-3.66, -0.72, 14.47], [-3.66, -3.48, 14.98], [-1.85, -4.37, 16.98], [-1.76, -1.44, 17.51], [-3.7, -3.66, 19.18], [-3.48, -0.74, 19.64], [-1.83, -9.69, 7.03], [-0.0, -7.52, 7.75], [-1.83, -8.53, 9.72], [-1.83, -5.61, 10.28], [-7.32, -7.89, 11.91], [-1.83, -10.09, 12.49], [-1.83, -5.85, 14.47], [-1.83, -8.61, 14.98], [-7.3, -9.5, 16.98], [-0.08, -6.58, 17.51], [-1.79, -8.79, 19.18], [-2.02, -5.87, 19.64], [-0.0, -4.56, 7.03], [-5.49, -2.39, 7.75], [-7.32, -3.4, 9.72], [-7.32, -0.48, 10.28], [-5.49, -2.75, 11.91], [-7.32, -4.96, 12.49], [-7.32, -0.72, 14.47], [-7.32, -3.48, 14.98], [-5.51, -4.37, 16.98], [-5.41, -1.44, 17.51], [-0.05, -3.66, 19.18], [-7.13, -0.74, 19.64], [-5.49, -9.69, 7.03], [-3.66, -7.52, 7.75], [-5.49, -8.53, 9.72], [-5.49, -5.61, 10.28], [-3.66, -7.89, 11.91], [-5.49, -10.09, 12.49], [-5.49, -5.85, 14.47], [-5.49, -8.61, 14.98], [-3.64, -9.5, 16.98], [-3.73, -6.58, 17.51], [-5.44, -8.79, 19.18], [-5.67, -5.87, 19.64], [-2.75, -3.88, 33.29], [-4.58, -2.65, 32.08], [-2.75, -1.03, 31.52], [-4.58, -3.76, 29.92], [-2.75, -0.1, 29.04], [-4.58, -1.57, 28.12], [-2.74, -4.16, 26.75], [-4.58, -2.67, 25.84], [-2.76, -1.21, 24.94], [-4.34, -3.68, 23.46], [-3.09, -0.09, 22.73], [-5.05, -1.48, 21.68], [-2.75, -9.01, 33.29], [-4.58, -7.78, 32.08], [-2.75, -6.16, 31.52], [-4.58, -8.89, 29.92], [-2.75, -5.23, 29.04], [-4.58, -6.7, 28.12], [-2.77, -9.29, 26.75], [-4.58, -7.81, 25.84], [-2.74, -6.34, 24.94], [-4.82, -8.82, 23.46], [-2.41, -5.23, 22.73], [-4.1, -6.62, 21.68], [-6.41, -3.88, 33.29], [-0.92, -2.65, 32.08], [-6.41, -1.03, 31.52], [-0.92, -3.76, 29.92], [-6.41, -0.1, 29.04], [-0.92, -1.57, 28.12], [-6.39, -4.16, 26.75], [-0.92, -2.67, 25.84], [-6.42, -1.21, 24.94], [-0.68, -3.68, 23.46], [-6.74, -0.09, 22.73], [-1.39, -1.48, 21.68], [-6.41, -9.01, 33.29], [-0.92, -7.78, 32.08], [-6.41, -6.16, 31.52], [-0.92, -8.89, 29.92], [-6.41, -5.23, 29.04], [-0.92, -6.7, 28.12], [-6.42, -9.29, 26.75], [-0.92, -7.81, 25.84], [-6.39, -6.34, 24.94], [-1.16, -8.81, 23.46], [-6.07, -5.23, 22.73], [-0.45, -6.62, 21.68]], "largest_force_eV_per_A": 0.037}, "notes_on_the_results": {"warnings": ["NbSb₂ has few states at its Fermi level, which its faces, strain or doping can therefore move, and it's calculated without spin–orbit coupling."]}, "run_times": ["structure search with the learned potential PET-MAD and D3 (96 atoms): 149 s on 16 vCPUs (AMD EPYC).", "r²SCAN+rVV10 relaxation of a slab in our DFT code, 7 runs (48 to 96 atoms): 46 to 398 s each on 16 vCPUs (AMD EPYC, Intel Xeon).", "r²SCAN+rVV10 single point of a slab in our DFT code, 3 runs (96 atoms): 337 to 517 s each on 60 vCPUs (AMD EPYC, Intel Xeon).", "r²SCAN+rVV10 single point of a slab in our DFT code, 4 runs (48 atoms): 128 to 222 s each on 16 vCPUs (AMD EPYC, Intel Xeon)."]}